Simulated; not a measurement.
{"formula": "SrNdCuSe3", "space_group": "Cmcm", "property": "relaxed structure and formation energy", "method": {"name": "r²SCAN+rVV10", "program": "our DFT code"}, "notes": ["A learned potential took the relaxation's first steps, and DFT finished it. No distortion of lower symmetry was looked for, except any that an order of spins or orbitals brings, so the crystal may be unstable against one.", "The hull is built from a list of measured and predicted phases of these elements, in the same method. Most of those were relaxed by a learned potential and then loosely by DFT, which in a few left the potential's cell as it was.", "A label such as Se1 counts that element's sites, in the structure's order.", "The formation energy is relative to fcc Sr (ferromagnetic in r²SCAN+rVV10, unlike the real metal; the moments lower that metal by about 8 meV per Sr atom), double hcp Nd, fcc Cu and trigonal Se.", "Nd is calculated as trivalent, with its 4f electrons held in the core, so their moment and levels are left out. Its PAW file is pslibrary's, regenerated with an added f projector that was set by agreement with VASP.", "Holding 4f in the core leaves false steps in formation energy from one lanthanide to the next. The energy above the hull mostly cancels these steps. A frozen 4f shell overstates the lanthanides' contraction. In our r²SCAN tests against measured cells, insulators' volumes were typically 2% too large with Pr or Nd and 1 to 2% too small with Dy to Tm, against 0.5% too large with Y, La or Lu.", "r²SCAN+rVV10 puts Cu's and Ag's filled d levels too high, so such a compound's gap is typically 0.6 to 1.1 eV too narrow, and can close."], "structure": {"cell": {"a": 4.133, "b": 13.486, "c": 10.889}, "sites": [["Sr", "4c", 0, 0.2498, 0.25], ["Nd", "4a", 0, 0, 0], ["Cu", "4c", 0, 0.5289, 0.25], ["Se", "4c", 0, 0.9212, 0.25], ["Se", "8f", 0, 0.3573, 0.5743]], "relaxed_in": "r²SCAN+rVV10", "before_relaxation": {"source": "a calculated one from the Open Quantum Materials Database", "space_group": "Cmcm", "cell": {"a": 4.151, "b": 13.653, "c": 10.94}, "sites": [["Sr", "4c", 0, 0.2499, 0.25], ["Nd", "4a", 0, 0, 0], ["Cu", "4c", 0, 0.5307, 0.25], ["Se", "4c", 0, 0.9214, 0.25], ["Se", "8f", 0, 0.3569, 0.5729]]}}, "values": {"formation_energy_eV_per_atom": -1.787, "energy_above_hull_meV_per_atom": 0, "band_gap_eV": 1.23, "gap_is_direct": false, "least_direct_gap_eV": 1.47, "density_g_per_cm3": 5.83, "volume_Å3_per_atom": 25.29, "magnetic_order_without_4f_moments": "none", "dimensions_of_bonding": 3, "is_polar": false, "nearest_neighbours_Å": {"Cu–Se": 2.45, "Nd–Se": 2.92, "Sr–Se": 3.1}, "neighbours": {"Sr": "8 Se (2 at 3.10, 4 at 3.16 and 2 at 3.82 Å) and 3 Cu (2 at 3.62 and 1 at 3.76 Å) [1 more Se at 4.43 Å]", "Nd": "6 Se (2 at 2.92 and 4 at 2.94 Å) [NdSe₆ octahedron]", "Cu": "4 Se (2 at 2.45 and 2 at 2.53 Å) [CuSe₄ tetrahedron, angles 103 to 111°]", "Se1": "2 Cu at 2.53 Å (110° apart), 2 Nd at 2.92 Å and 2 Sr at 3.10 Å", "Se2": "1 Cu at 2.45 Å, 2 Nd at 2.94 Å and 3 Sr (2 at 3.16 and 1 at 3.82 Å)"}, "shortest_distances_of_other_pairs_Å": {"Nd–Cu": 3.44}, "lowest_mixture_of_other_formulas": [{"formula": "NdCuSe2", "space_group": "P2_1/c", "share_of_atoms": 0.667, "formation_energy_eV_per_atom": -1.464, "structure_is_from": "the Materials Project"}, {"formula": "SrSe", "space_group": "Fm-3m", "share_of_atoms": 0.333, "formation_energy_eV_per_atom": -2.388, "structure_is_from": "the Materials Project"}], "energy_above_that_mixture_meV_per_atom": -15}, "notes_on_the_results": {"notes": ["Through its 8 Se, Sr shares faces with 2 Sr, edges with 4 Sr, 6 Nd and 3 Cu, and corners with 4 Nd and 4 Cu. Through its 6 Se, Nd shares edges with 6 Sr, 2 Nd and 4 Cu, and corners with 4 Sr and 2 Nd (Nd–Se–Nd 137°). Through its 4 Se, Cu shares edges with 3 Sr and 4 Nd, and corners with 4 Sr and 2 Cu (Cu–Se–Cu 110°).", "Another structure of this formula, one built by analogy with a form of SrPrCuSe₃, in space group Pnma, lies 3 meV per atom below the crystal, which counts as a tie, and has nearly the same volume.", "The relaxed crystal is itself among the listed phases, one built by analogy with a form of SrLuCuSe₃.", "No moments survive from a start with parallel spins.", "The band gap is indirect, from Γ to the zone-boundary point k = (0, 1, 0). The least direct gap lies at the zone-boundary point k = (0, 1, 0). Here k is in the reciprocal axes of the conventional cell."], "on_the_method": {"known_error": "On compounds with a large volume per atom in our tests, it missed measured formation enthalpies by 0.06 eV per atom and volumes by 1.7% on average. Its competing phases and elements may have used any of our builds. Put on one zero, their energies agreed within 0.13 meV per atom in nine of ten, but about one magnetic run in fifty ended in another state."}}, "run_times": {"relaxation_and_ground_state": ["The learned potential PET-OMat, first guess at the structure, which DFT may not use (12 atoms): 6 s on 4 vCPUs (Intel Xeon).", "Our DFT code, r²SCAN+rVV10 single point, 2 runs (12 atoms): 27 s (48 k-points, spin-polarised) and 37 s (144 k-points) on 4 vCPUs (Intel Xeon).", "Our DFT code, r²SCAN+rVV10 relaxation (12 atoms, 48 k-points, 5 steps): 7 s on 16 vCPUs (Intel Xeon).", "Our DFT code, r²SCAN+rVV10 single point with band energies (12 atoms, 48 k-points, bands at 52 k-points): 6 s on 16 vCPUs (AMD EPYC).", "Our DFT code, r²SCAN+rVV10 single point with band energies, 2 runs (12 atoms, 48 k-points, bands at 8 k-points): 13 to 17 s each on 4 vCPUs (Intel Xeon).", "Together these used 10 vCPU-minutes."]}}